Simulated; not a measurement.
{"formula": "Pd15Bi4Sb", "space_group": "P4/mmm", "property": "Bader charges", "method": {"name": "r²SCAN, with Bader's analysis of the density", "program": "our DFT code", "known_error": "In our tests on over 100 crystals, our DFT code's and VASP's mean charges of an element differed by 0.01 e in the median, and by about 0.3 e at most, in perchlorates, where our DFT code's match a calculation with all the electrons."}, "notes": ["A Bader charge is not an oxidation state: in a salt it's usually smaller, and in an alloy it also counts how the atoms share the space.", "Our own script averages the atoms' charges, and gives any maximum of the density on a bond between two like atoms of a non-metal or metalloid to those atoms.", "Electrons between the atoms, as in an electride, count as an atom's unless the density has a maximum there.", "The values leave out spin–orbit coupling."], "structure": {"cell": {"a": 4.086, "c": 20.455}, "sites": [["Pd", "1a", 0, 0, 0], ["Pd", "2e", 0, 0.5, 0.5], ["Pd", "2g", 0, 0, 0.1964], ["Pd", "2g", 0, 0, 0.399], ["Pd", "4i", 0, 0.5, 0.0947], ["Pd", "4i", 0, 0.5, 0.2983], ["Bi", "2h", 0.5, 0.5, 0.1974], ["Bi", "2h", 0.5, 0.5, 0.3992], ["Sb", "1c", 0.5, 0.5, 0]], "relaxed_in": "r²SCAN", "starting_structure": "a calculated one from the Alexandria database"}, "values": {"mean_charges_e": {"Pd": -0.21, "Bi": 0.63, "Sb": 0.62}, "mean_basin_volumes_Å3": {"Pd": 16.5, "Bi": 19.0, "Sb": 17.3}}, "ground_state": {"method": "r²SCAN", "program": "our DFT code", "energy_above_hull_meV_per_atom": 40, "magnetic_order": "none"}, "run_times": {"this_property": ["Our DFT code, r²SCAN single point with Bader charges (20 atoms, 676 k-points): 92 s on 16 vCPUs (Intel Xeon)."]}}